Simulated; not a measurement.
{"formula": "TaNb2Ga", "space_group": "P4/mmm", "property": "optical response and colour of a metal", "method": {"name": "r²SCAN", "program": "dft", "known_error": "In our tests on 21 metals, its reflectance near 633 nm missed the measured one by 4 percentage points in the median, but by 19 to 28 in copper, TiN and AuAl₂, and in an earlier test by 38 in VN."}, "notes": ["The spectrum is that of independent particles, without local fields or spin–orbit coupling. The free electrons' damping isn't calculated, but taken as 0.1 eV. The transitions between bands are smeared by 0.1 eV, and their lifetimes, which would smooth peaks and dips, are left out.", "A reflectance is a flat surface's at normal incidence, and the colour is that of its mirror reflection in daylight. They and ε are means over polarisations. The film is free-standing and has that mean ε, and the sunlight is AM1.5G. The sphere is far smaller than the wavelength, and a value for a range is a mean over photon energy.", "The lowest plasmon is taken as the first energy at which ε₁ rises through zero with an ε₂ under 2, or under 5 if that zero is sharp. The strongest peak of energy loss can lie far higher. Over 8 eV ε₁ often grazes zero, so the plasmon can be many eV wide, and another zero could have counted. Its energy hasn't been tested against measurement."], "values": {"unscreened_plasma_energy_of_free_electrons_eV": 3.81, "least_unscreened_plasma_energy_over_polarisations_eV": 3.58, "polarisation_of_plasmon_and_onset": "along c", "lowest_plasmon_eV": 19.78, "interband_onset_eV": null, "reflectance_percent": {"450 nm": 53, "550 nm": 57, "633 nm": 62, "650 nm": 62}, "permittivity_at_633_nm": {"ε1": -3.2, "ε2": 29}, "interband_ε2": {"0.5 eV": 55, "0.75 eV": 42, "1 eV": 45, "1.25 eV": 45, "1.5 eV": 41, "2 eV": 28, "3 eV": 20, "5 eV": 14}, "plasmonic_quality_−ε1/ε2_at_633_nm": 0.11, "colour_CIELAB": {"L*": 81, "a*": 2, "b*": 4, "C*": 5}, "sunlight_absorbed_by_an_opaque_piece_percent": 39, "daylight_through_a_10_nm_film_percent": 18, "width_of_hyperbolic_range_eV": 0.0, "absorption_of_a_small_sphere_in_water_um2_per_um3": {"400 to 700 nm": 11, "700 to 1350 nm": 3.2}, "mean_interband_ε2_from_800_to_2500_nm": 44}, "structure": {"cell": {"a": 3.388, "c": 5.983}, "sites": [["Ta", "1a", 0, 0, 0], ["Nb", "2h", 0.5, 0.5, 0.2603], ["Ga", "1b", 0, 0, 0.5]], "relaxed_in": "r²SCAN", "starting_structure": "a calculated one from the Alexandria database"}, "ground_state": {"method": "r²SCAN", "program": "dft", "energy_above_hull_meV_per_atom": 47, "magnetic_order": "none"}, "notes_on_the_results": {"notes": ["The free electrons' plasma energy is 3.81 eV (3.6 across c and 4.2 along c). The plasmon is given for light polarised along c, where the crystal conducts best. That polarisation's ε₁ first rises through zero at 0.77 eV, but with an ε₂ of 44 that is too damped to count as a plasmon. The lowest zero that is sharp, or has little loss, is the plasmon at 19.78 eV.", "For light polarised along c, the ε₂ of the transitions between bands is already over 1 at 0.3 eV, the lowest energy that is looked at, so no onset is given. A clear window, in which it stays under 1 just above the plasmon, is looked for only where the plasmon lies under 5 eV.", "The absorption of a small sphere of it in water has no strong, clear peak between 0.5 and 5 eV, but rises to 38 μm² per μm³ by 5 eV. The sphere's plasmon needs ε₁ near −3.5 and a small ε₂.", "From 4.22 eV to 4.74 eV, ε₁ is negative for one polarisation and positive for another, and that is the widest of several such stretches. But to count as hyperbolic it has to be larger in size than ε₂ in both, and no such range is 0.05 eV wide. Within that stretch it comes nearest at 4.48 eV, where ε is −0.52 + 12i across c and 2.4 + 14i along c."]}, "run_times": {"this_property": ["r²SCAN single point with independent-particle optics (4 atoms, 810 k-points, 405-point k-mesh for the optics, 64 bands, k·p interpolation between the k-points): 26 s on 4 vCPUs (AMD EPYC)."]}}